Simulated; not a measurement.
{"formula": "AgAuC4S4O12F12", "space_group": "C2/c", "property": "refractive index and optical absorption", "method": {"name": "r²SCAN+rVV10 by independent particles, moved to HSE06's gap, without excitons, local fields, phonons or spin–orbit coupling", "program": "dft", "known_error": "In our tests on 54 crystals with direct gaps over 1.2 eV, it missed the refractive index measured below the gap by 3% on average, while Abbe numbers were about a quarter too high, and absorption near the edge was often only half the measured."}, "notes": ["The onsets share the error of HSE06's gap. In our tests on 80 compounds of Cu or Ag, HSE06 missed the measured gap by 0.35 eV on average, and was usually too narrow.", "Coordinates of k are in the reciprocal axes of the conventional cell.", "The remaining notes are on the crystal's structure and ground state.", "r²SCAN+rVV10 puts Cu's and Ag's filled d levels too high, so such a compound's gap is typically 0.8 to 1.5 eV too narrow, and can close."], "caution": "Some of these results are doubtful; see the notes after them.", "structure": {"cell": {"a": 21.672, "b": 4.787, "c": 17.236, "beta": 101.89}, "sites": [["Ag", "4e", 0, 0.3502, 0.25], ["Au", "4a", 0, 0, 0], ["C", "8f", 0.171, 0.2192, 0.9078], ["C", "8f", 0.1732, 0.1799, 0.6468], ["S", "8f", 0.0846, 0.1593, 0.8811], ["S", "8f", 0.0925, 0.3315, 0.6265], ["O", "8f", 0.0542, 0.4273, 0.878], ["O", "8f", 0.0523, 0.0656, 0.6091], ["O", "8f", 0.0773, 0.0118, 0.4533], ["O", "8f", 0.0859, 0.4924, 0.0582], ["O", "8f", 0.0755, 0.0077, 0.3104], ["O", "8f", 0.0867, 0.4467, 0.7015], ["F", "8f", 0.1858, 0.3774, 0.9719], ["F", "8f", 0.1881, 0.348, 0.8472], ["F", "8f", 0.1878, 0.0884, 0.5801], ["F", "8f", 0.2004, 0.0247, 0.4204], ["F", "8f", 0.1763, -0.0296, 0.6977], ["F", "8f", 0.2135, 0.6213, 0.178]], "relaxed_in": "r²SCAN+rVV10", "starting_structure": "a calculated one from the Materials Cloud three-dimensional crystals database, as copied in the data set Massive Atomic Diversity"}, "values": {"refractive_index_at_long_wavelengths": 1.67, "electronic_permittivity": 2.78, "refractive_index_at_589_nm": 1.65, "refractive_index_at_589_nm_by_polarisation": {"at 19° from c": 1.57, "at 31° from a": 1.71, "along b": 1.72}, "birefringence_at_long_wavelengths": 0.138, "birefringence_at_589_nm": 0.142, "abbe_number": null, "onset_of_direct_absorption_at_1_per_μm_eV": 2.04, "onset_above_band_gap_eV": 0.04, "onset_of_direct_absorption_at_10_per_μm_eV": 3.91, "direct_absorption_at_589_nm_per_μm": 4.0, "efficiency_of_an_ideal_solar_cell_0.5_μm_thick_by_direct_absorption_percent": 10.8}, "ground_state": {"method": "r²SCAN+rVV10", "program": "dft", "energy_above_hull_meV_per_atom": 193, "magnetic_order": "none"}, "notes_on_the_results": {"notes": ["Every transition is moved up by 1.25 eV, which makes the least direct gap 2.04 eV, as in HSE06. The band gap in HSE06 is 2.00 eV, and without phonons nothing is absorbed between the two.", "The transition across r²SCAN+rVV10's least direct gap, at the zone-boundary point k = (0.5, 0.5, 0), is weak: its Kane energy 2|p|²/m is 0.03 eV, as a mean over polarisations. That is summed over the 2 transitions within about 0.03 eV of the lowest. No transition at that point up to 3.0 eV higher has a mean Kane energy of 1 eV.", "Some polarisation reaches 1 per μm at 2.04 eV, but from 2.29 to 2.54 eV none does, and only at 2.61 eV do they all. The first polarisation lies at 11° from c and the last along a, 66° apart. In between, the strongest absorption falls back to 0.00 per μm, at 2.43 eV.", "Up to 9 eV, the mean ε₂, smoothed by 0.1 eV, has peaks of 0.52 at 2.7 eV, 1.4 at 4.0 eV, 0.85 at 4.6 eV and 1.1 at 6.4 eV.", "Light of 589 nm lies above the direct gap, so the index there is the real part of a complex one, which we haven't tested and which can change fast with the wavelength. The mean index rises by 0.1457 from 656 to 486 nm, for an Abbe number of 4.5, which doesn't count, since the crystal absorbs at or near those wavelengths.", "Sunlight (AM1.5G) offers 14.6 mA/cm² above the band gap of 2.00 eV, of which a film 500 nm thick on a mirror, with no reflection at its front, absorbs 7.0. With only the radiative loss of a perfect absorber with that gap, a film's efficiency would be 10.8%. That is as uncertain as the absorption near the edge.", "The shift exceeds the gap that it corrects, so the strength of the absorption near the edge is uncertain. Local fields would lower the index and the absorption most for light polarised perpendicular to its layers. In our tests on four layered semiconductors, that index less the one within the layers was 0.2 to 0.6 too high, so a large birefringence may be half the real one, and a small one many times too small or of the wrong sign. If p, d or f levels of Au form a band edge, spin–orbit coupling mixes them, which can brighten a weak or forbidden transition, though not one that parity forbids, and can shrink the spread between polarisations.", "A weaker band lies below the main absorption, and the onset at 1 per μm may be either's.", "The remaining notes are on the crystal's structure and ground state.", "The crystal's relaxation moved far from the starting structure."]}, "run_times": {"this_property": ["HSE06 single point with band energies (68 atoms, 15 k-points, bands at 6 k-points): 68 s on 32 vCPUs (AMD EPYC).", "r²SCAN+rVV10 single point with independent-particle optics (68 atoms, 40 k-points, 426 bands, k·p interpolation between the k-points): 2.0 min on 16 vCPUs (AMD EPYC).", "r²SCAN+rVV10 single point with independent-particle optics (68 atoms, 40 k-points, 1 k-point for the optics, 85 empty bands): 77 s on 16 vCPUs (AMD EPYC).", "Together these used 90 vCPU-minutes."]}}